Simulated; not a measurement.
{"material": "amorphous SiO₂/largely crystalline HfO₂ with an oxide layer of 50% La and 50% Na, at 10.9×10¹⁴ cations/cm²", "family": "thinner and thicker dipole layers between amorphous silica and largely crystalline hafnia", "design": {"dopant": "Na", "codopant": "La", "share": 50, "cations": 12}, "added_cations_1e14_per_cm2": {"La": 5.44, "Na": 5.44}, "method": "Learned potentials made this structure. NEP89 quenched the two films, and PET-MAD relaxed them, and then, with every mass set to 25 u, melted the middle of the stack at 5000 K, held it at 3200 K for 4.5 ps, cooled it to 1400 K in 9 ps and then to 100 K, and relaxed it. r²SCAN at 500 eV (PAW, Γ point, dipole correction) then relaxed it for up to 12 steps, towards 0.12 eV/Å. Atoms tagged 0 stayed where the potentials put them, and those tagged 2 moved as one body. The undoped stacks' and crystalline oxides' values were calculated beforehand in the DFT code, with the same PAW files. A threshold shift is the vacuum step of a blank, which is the same stack with a layer of HfO₂, less this stack's. The blank's layer has as many cations as this one. What HSE06 adds to the blank is taken from a blank with eight. No cell was tested for whether bonds still join the silica to the hafnia.", "check_against_measurements": "At this dose the method failed its check. With La, Al and Y, mean shifts from the blank were 0.37 V off, where predicting no shift gives 0.29, though the three came out in the measured order. From the stack with no layer, which wasn't the check's zero, they were 0.20 V off. The measured values were interpolated or scaled from other doses, and the other elements and quantities are unchecked at this one. Measured with La alone, in other stacks: −55 mV for each 10¹⁴/cm² (Suarez-Segovia et al., IEEE Electron Device Letters), and −0.35 V from a cap of unknown dose (Sato et al., VLSI Symposium 2008). No measured shift was compared for Na.", "limits": "There is no silicon channel, gate metal or fixed charge, and the layer was put at the interface by hand. The potentials have no explicit long-range electrostatics. PET-MAD's energies favour large dipoles more than r²SCAN's do, so it probably exaggerates differences between layers. The slab's free faces can set its gap. The melt's height is fixed by an assumed volume for each oxide, which the added thickness mostly repeats.", "note": "This is one small glass. Its step scatters from glass to glass by 0.6 to 1.2 V, depending on the layer, so only the mean of many is a prediction. A state's shares are as the DFT code divides it among the atoms, and another division would give other shares.", "zero_of_the_shifts": "The blank only adds HfO₂ to HfO₂, which should shift nothing, yet its vacuum step lies 0.41 ± 0.05 V from that of the stack with no layer, for an unknown cause. So the zero of these shifts is unsure by about that much, and those from the blank were mostly more negative than the measured ones.", "threshold_shift_of_all_cells_V": {"mean": -1.613, "standard_error": 0.081, "cells": 126, "mean_from_the_stack_with_no_layer": -1.198}, "r2SCAN": {"vacuum_step_hafnia_less_silica_eV": 0.5, "slab_gap_eV": 3.337, "highest_filled_state_shares": {"Si": 0.0, "O": 0.94, "Hf": 0.03, "La": 0.02, "Na": 0.01}, "lowest_empty_state_shares": {"Si": 0.07, "O": 0.51, "Hf": 0.05, "La": 0.22, "Na": 0.15}, "threshold_shift_V": -2.224, "largest_force_left_eV_per_angstrom": 0.07, "dopants": {"La": {"effective_coordination_number": 5.87, "oxygen_bond_angstrom": 2.45, "share_of_its_oxygens_on_Si": 0.36, "share_of_its_oxygens_on_Hf": 0.61}, "Na": {"effective_coordination_number": 3.99, "oxygen_bond_angstrom": 2.372, "share_of_its_oxygens_on_Si": 0.77, "share_of_its_oxygens_on_Hf": 0.18}}, "Si_O_Si_bridges": 44, "oxygens_on_one_Si": 9, "O_O_bonds": 0}, "structure_from_the_learned_potentials": {"cell_angstrom": [10.5, 10.5, 30.0], "elements": "Si Si O O Si O O Si O Si Si Si O O O O Si Si O O O O Si O O O O O Si O Si O O O O O Si O Si O Si O O O O O O O O O Si O Si Si Si Si O Si O O O O O Si Si O O O O O O Si O O O O O O Hf O O O O O Hf O O Hf O Hf O O Hf O O O Hf Hf O Hf Hf O O Hf O O O O Hf Hf O Hf Hf Hf O O O O Hf O O O O O O O Hf O Hf Hf O O Hf O O O O Hf Hf Hf O Hf O O La La O O Na Na La La La O Na O O O Na O O O La Na O O Na O", "tags": "100111101110010111010010101001011010100111000111111010001110000100111010112212212112222221111121121222211212222121211112221111112122212121211122111111111111111111111111", "positions_angstrom": [[9.391, 2.407, 13.534], [10.06, 7.42, 6.434], [2.42, 7.739, 7.572], [3.542, 7.934, 9.873], [9.72, 10.042, 13.526], [0.83, 3.442, 9.687], [6.386, 3.729, 10.543], [6.4, 3.985, 6.98], [5.208, 9.55, 10.366], [3.139, 1.226, 11.763], [7.041, 0.686, 12.753], [7.18, 6.887, 6.128], [9.618, 8.591, 7.486], [5.808, 6.529, 14.461], [2.889, 2.609, 8.496], [0.72, 9.327, 9.8], [10.255, 3.578, 10.876], [7.66, 4.289, 9.78], [6.654, 5.325, 6.038], [10.396, 5.13, 11.36], [2.307, 5.9, 5.777], [6.117, 7.909, 5.397], [4.95, 3.56, 11.265], [0.992, 3.598, 6.97], [4.01, 4.429, 10.168], [8.722, 7.001, 5.568], [9.89, 7.597, 11.325], [6.251, 1.048, 8.544], [8.091, 9.01, 7.85], [5.017, 4.093, 12.753], [3.432, 8.661, 8.422], [2.008, 1.016, 10.614], [10.071, 8.865, 14.526], [0.709, 1.144, 8.418], [8.851, 3.287, 10.154], [4.889, 4.062, 7.55], [9.122, 6.172, 11.592], [2.571, 5.163, 8.251], [4.986, 8.916, 6.022], [2.037, 8.112, 11.767], [1.55, 0.135, 9.348], [0.141, 9.958, 12.208], [0.806, 8.001, 5.53], [0.138, 6.085, 7.195], [6.625, 2.439, 6.399], [3.493, 10.156, 12.128], [7.007, 0.791, 11.122], [8.345, 6.009, 12.958], [2.721, 1.883, 13.15], [8.068, 5.807, 10.312], [3.818, 8.749, 11.342], [2.778, 10.134, 8.415], [0.599, 8.702, 11.304], [1.266, 2.675, 8.305], [3.678, 4.028, 8.616], [6.469, 0.862, 6.919], [4.627, 7.749, 12.344], [4.466, 7.306, 13.96], [10.316, 2.68, 12.21], [7.447, 4.266, 8.18], [7.717, 10.283, 6.863], [4.834, 8.659, 7.628], [3.55, 8.438, 5.335], [6.418, 0.002, 9.854], [1.484, 5.181, 7.025], [7.299, 7.582, 7.613], [4.393, 2.037, 11.097], [7.618, 9.433, 9.344], [8.128, 9.986, 13.143], [5.354, 0.035, 5.994], [3.178, 6.369, 14.255], [2.321, 7.546, 5.958], [2.757, 4.434, 21.072], [10.494, 1.137, 20.456], [3.826, 4.461, 24.614], [6.271, 7.955, 24.661], [7.759, 8.606, 16.561], [6.591, 6.203, 22.849], [7.708, 0.955, 23.129], [7.913, 4.433, 20.941], [3.87, 6.2, 22.653], [2.793, 6.11, 19.033], [3.121, 9.126, 18.796], [9.125, 9.703, 22.652], [7.708, 4.454, 23.135], [9.079, 7.955, 24.61], [3.825, 0.956, 24.604], [2.459, 7.952, 23.131], [6.266, 0.95, 24.654], [4.061, 2.635, 20.579], [5.252, 4.43, 20.559], [0.178, 3.128, 18.799], [9.506, 9.779, 20.548], [7.092, 4.182, 16.797], [9.072, 0.957, 24.606], [2.702, 2.893, 19.002], [4.217, 6.238, 20.515], [10.373, 6.203, 24.238], [3.475, 4.307, 16.395], [2.46, 4.454, 23.135], [5.124, 9.701, 24.233], [6.59, 2.705, 22.847], [1.345, 9.704, 22.851], [6.674, 4.501, 19.015], [5.366, 2.578, 18.765], [6.27, 4.45, 24.665], [5.367, 6.046, 18.555], [9.118, 2.708, 22.653], [5.122, 6.202, 24.241], [2.456, 0.955, 23.133], [3.869, 2.711, 22.654], [1.426, 4.573, 19.566], [7.711, 7.953, 23.134], [4.117, 9.675, 20.407], [1.34, 6.202, 22.844], [2.489, 1.23, 16.991], [0.526, 9.737, 18.932], [0.015, 7.995, 20.639], [9.325, 2.807, 20.586], [9.077, 4.461, 24.611], [3.872, 9.701, 22.648], [1.339, 2.704, 22.844], [1.456, 7.709, 17.047], [8.05, 7.962, 20.927], [2.712, 7.894, 21.004], [2.788, 0.92, 20.828], [1.164, 1.211, 18.637], [8.275, 10.028, 18.982], [10.372, 9.702, 24.24], [9.299, 6.263, 20.526], [1.021, 7.951, 24.661], [1.015, 0.955, 24.662], [5.121, 2.703, 24.24], [7.984, 2.681, 18.973], [1.02, 4.451, 24.661], [8.086, 5.954, 18.906], [3.828, 7.954, 24.603], [6.74, 0.994, 19.461], [10.37, 2.704, 24.238], [1.542, 7.916, 19.195], [0.258, 6.121, 19.011], [3.947, 2.619, 17.239], [6.595, 9.702, 22.841], [9.118, 6.205, 22.652], [3.559, 6.608, 16.795], [9.199, 3.213, 16.975], [9.965, 1.023, 14.188], [9.279, 3.588, 14.602], [3.122, 4.062, 14.08], [6.307, 10.17, 15.86], [6.781, 4.474, 14.396], [9.842, 9.301, 16.878], [3.547, 0.338, 14.768], [5.738, 0.431, 13.584], [1.235, 7.408, 14.469], [10.495, 4.478, 20.972], [4.273, 8.595, 14.967], [10.206, 1.125, 17.238], [2.195, 6.032, 10.546], [8.019, 1.014, 21.06], [4.967, 1.638, 15.88], [5.572, 10.043, 18.784], [6.832, 8.026, 18.693], [6.312, 7.435, 9.918], [5.242, 7.944, 20.555], [5.326, 1.013, 20.87], [7.756, 7.829, 14.359], [7.803, 2.123, 13.156]]}, "structure_after_r2SCAN": {"cell_angstrom": [10.5, 10.5, 30.0], "elements": "Si Si O O Si O O Si O Si Si Si O O O O Si Si O O O O Si O O O O O Si O Si O O O O O Si O Si O Si O O O O O O O O O Si O Si Si Si Si O Si O O O O O Si Si O O O O O O Si O O O O O O Hf O O O O O Hf O O Hf O Hf O O Hf O O O Hf Hf O Hf Hf O O Hf O O O O Hf Hf O Hf Hf Hf O O O O Hf O O O O O O O Hf O Hf Hf O O Hf O O O O Hf Hf Hf O Hf O O La La O O Na Na La La La O Na O O O Na O O O La Na O O Na O", "tags": "100111101110010111010010101001011010100111000111111010001110000100111010112212212112222221111121121222211212222121211112221111112122212121211122111111111111111111111111", "positions_angstrom": [[9.522, 2.351, 13.508], [10.06, 7.42, 6.434], [2.42, 7.739, 7.572], [3.565, 7.943, 9.853], [9.844, 9.984, 13.445], [0.842, 3.451, 9.674], [6.412, 3.772, 10.522], [6.4, 3.985, 6.98], [5.228, 9.577, 10.319], [3.191, 1.23, 11.75], [7.215, 0.657, 12.685], [7.18, 6.887, 6.128], [9.618, 8.591, 7.486], [5.917, 6.739, 14.464], [2.889, 2.609, 8.496], [0.768, 9.306, 9.759], [10.282, 3.535, 10.878], [7.707, 4.302, 9.775], [6.654, 5.325, 6.038], [10.44, 5.061, 11.423], [2.307, 5.9, 5.777], [6.117, 7.909, 5.397], [4.985, 3.58, 11.244], [0.992, 3.598, 6.97], [4.017, 4.427, 10.159], [8.722, 7.001, 5.568], [10.028, 7.551, 11.278], [6.251, 1.048, 8.544], [8.091, 9.01, 7.85], [5.029, 4.129, 12.718], [3.432, 8.661, 8.422], [2.047, 1.022, 10.61], [10.283, 8.833, 14.426], [0.709, 1.144, 8.418], [8.873, 3.27, 10.153], [4.889, 4.062, 7.55], [9.215, 6.16, 11.602], [2.571, 5.163, 8.251], [4.986, 8.916, 6.022], [2.148, 8.164, 11.752], [1.565, 0.145, 9.349], [0.243, 9.982, 12.118], [0.806, 8.001, 5.53], [0.138, 6.085, 7.195], [6.625, 2.439, 6.399], [3.594, 10.183, 12.103], [7.063, 0.806, 11.076], [8.37, 6.104, 12.923], [2.822, 1.891, 13.155], [8.18, 5.8, 10.292], [3.873, 8.782, 11.29], [2.778, 10.134, 8.415], [0.693, 8.691, 11.267], [1.266, 2.675, 8.305], [3.678, 4.028, 8.616], [6.469, 0.862, 6.919], [4.79, 7.768, 12.188], [4.575, 7.373, 13.794], [10.41, 2.559, 12.147], [7.447, 4.266, 8.18], [7.717, 10.283, 6.863], [4.834, 8.659, 7.628], [3.55, 8.438, 5.335], [6.446, 0.008, 9.832], [1.484, 5.181, 7.025], [7.299, 7.582, 7.613], [4.436, 2.051, 11.071], [7.651, 9.443, 9.345], [8.274, 9.926, 13.0], [5.354, 0.035, 5.994], [3.322, 6.41, 14.048], [2.321, 7.546, 5.958], [3.407, 4.888, 20.851], [11.155, 1.607, 20.256], [4.471, 4.933, 24.374], [6.916, 8.427, 24.422], [8.25, 9.147, 16.414], [7.236, 6.675, 22.61], [8.353, 1.427, 22.89], [8.546, 4.899, 20.702], [4.515, 6.672, 22.414], [3.401, 6.531, 18.816], [3.936, 9.256, 18.43], [9.77, 10.175, 22.413], [8.353, 4.926, 22.896], [9.724, 8.428, 24.371], [4.47, 1.428, 24.365], [3.104, 8.424, 22.892], [6.911, 1.423, 24.415], [4.71, 3.112, 20.336], [5.868, 4.899, 20.336], [0.81, 3.599, 18.638], [10.176, 10.251, 20.326], [7.59, 4.579, 16.715], [9.717, 1.429, 24.366], [3.351, 3.439, 18.724], [4.844, 6.742, 20.287], [11.018, 6.675, 23.999], [4.408, 4.692, 16.102], [3.104, 4.926, 22.896], [5.769, 10.173, 23.993], [7.235, 3.177, 22.608], [1.99, 10.176, 22.612], [7.3, 4.977, 18.835], [6.021, 3.021, 18.578], [6.915, 4.922, 24.425], [5.993, 6.548, 18.375], [9.763, 3.18, 22.414], [5.767, 6.674, 24.001], [3.101, 1.427, 22.894], [4.514, 3.183, 22.415], [2.049, 5.036, 19.394], [8.356, 8.425, 22.895], [4.731, 10.093, 20.099], [1.985, 6.675, 22.604], [3.22, 1.612, 16.833], [1.233, 10.234, 18.682], [0.657, 8.466, 20.38], [9.966, 3.276, 20.368], [9.722, 4.933, 24.371], [4.517, 10.173, 22.409], [1.984, 3.176, 22.604], [1.948, 8.176, 16.835], [8.705, 8.433, 20.686], [3.352, 8.4, 20.742], [3.422, 1.346, 20.308], [1.829, 1.719, 18.476], [8.94, 10.509, 18.757], [11.016, 10.175, 24.001], [9.938, 6.733, 20.298], [1.666, 8.423, 24.421], [1.66, 1.427, 24.423], [5.766, 3.176, 24.0], [8.618, 3.136, 18.761], [1.664, 4.923, 24.422], [8.734, 6.403, 18.662], [4.473, 8.426, 24.364], [7.375, 1.466, 19.283], [11.015, 3.176, 23.998], [2.137, 8.358, 18.893], [0.888, 6.563, 18.794], [4.652, 3.023, 17.051], [7.24, 10.174, 22.602], [9.763, 6.677, 22.413], [4.19, 7.066, 16.66], [9.819, 3.797, 16.806], [10.048, 0.946, 14.188], [9.497, 3.576, 14.509], [3.209, 4.195, 14.036], [6.936, 10.835, 15.88], [6.67, 4.473, 14.551], [10.357, 9.89, 16.66], [3.98, 0.551, 14.75], [5.94, 0.376, 13.554], [1.701, 7.797, 14.503], [11.124, 4.956, 20.794], [4.243, 8.714, 14.707], [10.885, 1.688, 17.001], [2.31, 6.023, 10.689], [8.682, 1.482, 20.834], [5.663, 2.21, 15.57], [6.188, 10.564, 18.527], [7.468, 8.498, 18.533], [6.527, 7.498, 10.533], [5.905, 8.432, 20.392], [5.957, 1.48, 20.678], [8.02, 7.841, 14.493], [7.948, 2.074, 13.122]]}, "run_times": ["melt and quench of 2 cells with the learned potential PET-MAD, 64 runs (168 atoms): 3,001 to 10,819 s each on 4 vCPUs (AMD EPYC, Intel Xeon).", "r²SCAN relaxation, 126 runs (168 atoms): 140 to 1,086 s each on 16 vCPUs (AMD EPYC, Intel Xeon).", "HSE06 single point, 4 runs (168 atoms): 629 to 934 s each on 16 vCPUs (AMD EPYC, Intel Xeon)."]}